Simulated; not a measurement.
{"formula": "Cu3V4O12", "space_group": "Cm", "property": "relaxed structure and formation energy", "method": {"name": "r²SCAN+U (U = 1 eV on V)", "program": "dft", "known_error": "On oxides and halides with a U in our tests, it missed measured formation enthalpies by 0.03 eV per atom and volumes by 1% on average. Its competing phases and elements may have used any of our builds. Put on one zero, their energies agreed within 0.13 meV per atom in nine of ten, but about one magnetic run in fifty ended in another state."}, "notes": ["A learned potential took the relaxation's first steps, and DFT finished it. No distortion of lower symmetry was looked for, except any that an order of spins or orbitals brings, so the crystal may be unstable against one.", "The hull is built from a list of measured and predicted phases of these elements, in the same method. Most of those were relaxed by a learned potential and then loosely by DFT, which in a few left the potential's cell as it was.", "The energies of the metals with a U, and of O₂, F₂ and Cl₂, each have a shift that is fitted to measured formation enthalpies.", "The states at the Fermi level are averaged over about 0.1 eV.", "A label such as Cu1 counts that element's sites, in the structure's order.", "The formation energy is relative to fcc Cu, V's fitted energy and O₂'s fitted energy.", "r²SCAN binds monovalent Cu in oxides too weakly against divalent Cu and the metal, by about 0.1 eV for each Cu atom in our test against measurement. So it makes Cu₂O unstable against CuO and Cu, though the real one is stable.", "r²SCAN+U can choose the wrong magnetic order, or give one to a crystal that really has none."], "caution": "Some of these results are doubtful; see the notes after them.", "structure": {"cell": {"a": 10.259, "b": 7.142, "c": 7.27, "beta": 134.84}, "sites": [["Cu", "2a", 0, 0, 0], ["Cu", "2a", 0.0019, 0, 0.4879], ["Cu", "2a", 0.4872, 0, 0.9835], ["V", "4b", 0.228, 0.2514, 0.9643], ["V", "4b", 0.2381, 0.2598, 0.4654], ["O", "2a", 0.1954, 0, 0.386], ["O", "2a", 0.1961, 0, 0.0091], ["O", "2a", 0.8081, 0, 0.6206], ["O", "2a", 0.8087, 0, 0.9977], ["O", "4b", 0.0056, 0.313, 0.8091], ["O", "4b", 0.007, 0.3136, 0.1994], ["O", "4b", 0.1898, 0.1947, 0.6946], ["O", "4b", 0.3142, 0.3056, 0.3166]], "relaxed_in": "r²SCAN+U (U = 1 eV on V)", "before_relaxation": {"source": "a calculated one from the Materials Project", "space_group": "Im-3", "cell": {"a": 7.285}, "sites": [["Cu", "6b", 0, 0.5, 0.5], ["V", "8c", 0.25, 0.25, 0.25], ["O", "24g", 0, 0.1862, 0.3068]]}}, "values": {"formation_energy_eV_per_atom": -1.856, "energy_above_hull_meV_per_atom": 51, "band_gap_eV": 0.0, "states_at_fermi_level_per_eV_per_atom": 0.17, "unenhanced_sommerfeld_coefficient_mJ_per_K2_per_mol_of_atoms": 0.39, "density_g_per_cm3": 5.16, "volume_Å3_per_atom": 9.94, "magnetic_order": "ferromagnetic", "kind_of_order_is_decided_in_this_method": true, "net_moment_μB_per_formula_unit": 1.0, "dimensions_of_bonding": 3, "is_polar": true, "nearest_neighbours_Å": {"V–O": 1.74, "Cu–O": 1.94}, "neighbours": {"Cu1, Cu2 and Cu3": "8 O (4 at 1.94 to 1.99 and 4 at 2.56 to 2.77 Å) [more O from 3.08 Å]", "V1 and V2": "6 O at 1.74 to 2.10 Å [VO₆ octahedron, uneven bonds, angles 81 to 100°]", "O1, O2 and O4": "2 V at 1.89 to 1.90 Å and 2 Cu (1 at 1.95 to 1.99 and 1 at 2.56 to 2.77 Å)", "O3": "2 V at 1.89 Å and 2 Cu at 1.96 and 2.75 Å", "O5, O6, O7 and O8": "2 V (1 at 1.74 to 1.75 and 1 at 2.07 to 2.10 Å) and 2 Cu (1 at 1.94 to 1.96 and 1 at 2.57 to 2.75 Å)"}, "shortest_distances_of_other_pairs_Å": {"Cu–V": 3.02, "V–V": 3.43, "Cu–Cu": 3.53}, "lowest_mixture_of_other_formulas": [{"formula": "Cu2V2O7", "space_group": "C2/c", "share_of_atoms": 0.579, "formation_energy_eV_per_atom": -1.796, "structure_is_from": "the Materials Project"}, {"formula": "VO2", "space_group": "P2_1/c", "share_of_atoms": 0.316, "formation_energy_eV_per_atom": -2.465, "structure_is_from": "our own calculations"}, {"formula": "CuO", "space_group": "C2/c", "share_of_atoms": 0.105, "formation_energy_eV_per_atom": -0.845, "structure_is_from": "the Materials Project"}], "energy_above_that_mixture_meV_per_atom": 51}, "notes_on_the_results": {"notes": ["The crystal's relaxation began in space group Im-3 with 19 atoms in the primitive cell, and didn't keep that symmetry.", "Through its 8 O, each Cu shares edges with 4 Cu and 8 V. Through its 6 O, each V shares edges with 6 Cu, and corners with 6 V (V–O–V 130 to 155°).", "Another structure of this formula, one from the Materials Project in space group Im-3, lies 9 meV per atom above the crystal.", "Occupations of the d shells' natural orbitals, out of 1 for each spin, with U = 1 eV on V: V1, majority 0.40, 0.37, 0.34, 0.33, 0.29 and minority 0.34 × 2, 0.27, 0.25 × 2; V2, majority 0.42, 0.36, 0.34, 0.33, 0.30 and minority 0.34, 0.33, 0.26, 0.25 × 2.", "The electrons with a U may settle in several states, and this is the lowest that a search found in this cell.", "It has no gap, as the valence and conduction bands overlap, by at least 0.59 eV.", "The crystal comes out as a metal with its U, which suits insulators: a U favours moments, and an order of charges or orbitals that would open a gap can be missed."]}, "run_times": {"relaxation_and_ground_state": ["The learned potential PET-OMat, first guess at the structure, which DFT may not use (19 atoms): 9 s on 4 vCPUs (Intel Xeon).", "r²SCAN+U single point, 9 runs (19 atoms): from 8 s (6×6×6 k-mesh, light settings) to 44 s (60 k-points, spin-polarised) on 4 vCPUs (AMD EPYC), summing to 2.6 min.", "r²SCAN+U single point, 37 runs: from 7 s (19 atoms, 180 k-points, light settings) to 2.2 min (38 atoms, 96 k-points, spin-polarised, light settings) on 16 vCPUs (AMD EPYC), summing to 25 min.", "r²SCAN+U search for the lowest filling of the orbitals, 3 runs (19 atoms, spin-polarised, light settings): from 28 s (16 k-points) to 2.4 min (3×3×3 k-mesh) on 4 vCPUs (AMD EPYC), summing to 3.7 min.", "r²SCAN+U relaxation, 7 runs (spin-polarised): from 24 s (19 atoms, 6×6×6 k-mesh, 6 steps) to 3.7 min (38 atoms, 108 k-points, 17 steps) on 16 vCPUs (AMD EPYC), summing to 13 min.", "r²SCAN+U single point, 23 runs (spin-polarised, light settings): from 31 s (19 atoms, 180 k-points) to 10 min (38 atoms, 96 k-points) on 16 vCPUs (AMD EPYC), summing to 73 min.", "r²SCAN+U single point with band energies, 4 runs (19 atoms, 8×8×8 k-mesh, spin-polarised): from 37 s (bands at 20 k-points) to 2.1 min (bands at 364 k-points) on 16 vCPUs (AMD EPYC), summing to 4.5 min.", "Together these used 31 vCPU-hours."]}}